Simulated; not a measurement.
{"formula": "Sc3Pt4Sn4", "space_group": "Immm", "property": "optical response and colour of a metal", "method": {"name": "r²SCAN", "program": "dft", "known_error": "In our tests on 21 metals, its reflectance near 633 nm missed the measured one by 4 percentage points in the median, but by 19 to 28 in copper, TiN and AuAl₂, and in an earlier test by 38 in VN."}, "notes": ["The spectrum is that of independent particles, without local fields or spin–orbit coupling. The free electrons' damping isn't calculated, but taken as 0.1 eV. The transitions between bands are smeared by 0.1 eV, and their lifetimes, which would smooth peaks and dips, are left out.", "A reflectance is a flat surface's at normal incidence, and the colour is that of its mirror reflection in daylight. They and ε are means over polarisations. The film is free-standing and has that mean ε, and the sunlight is AM1.5G. The sphere is far smaller than the wavelength, and a value for a range is a mean over photon energy.", "The lowest plasmon is taken as the first energy at which ε₁ rises through zero with an ε₂ under 2, or under 5 if that zero is sharp. The strongest peak of energy loss can lie far higher. Over 8 eV ε₁ often grazes zero, so the plasmon can be many eV wide, and another zero could have counted. Its energy hasn't been tested against measurement."], "values": {"unscreened_plasma_energy_of_free_electrons_eV": 2.63, "least_unscreened_plasma_energy_over_polarisations_eV": 1.91, "polarisation_of_plasmon_and_onset": "along a", "lowest_plasmon_eV": 14.58, "interband_onset_eV": null, "reflectance_percent": {"450 nm": 49, "550 nm": 48, "633 nm": 50, "650 nm": 51}, "permittivity_at_633_nm": {"ε1": 5.6, "ε2": 20}, "interband_ε2": {"0.5 eV": 27, "0.75 eV": 22, "1 eV": 15, "1.25 eV": 22, "1.5 eV": 27, "2 eV": 19, "3 eV": 16, "5 eV": 8.9}, "colour_CIELAB": {"L*": 75, "a*": 1, "b*": 0, "C*": 1}, "sunlight_absorbed_by_an_opaque_piece_percent": 49, "daylight_through_a_10_nm_film_percent": 24, "width_of_hyperbolic_range_eV": 0.0, "absorption_of_a_small_sphere_in_water_um2_per_um3": {"400 to 700 nm": 13, "700 to 1350 nm": 3.9}, "mean_interband_ε2_from_800_to_2500_nm": 21}, "structure": {"cell": {"a": 4.243, "b": 7.34, "c": 14.224}, "sites": [["Sc", "2a", 0, 0, 0], ["Sc", "4j", 0.5, 0, 0.3702], ["Pt", "8l", 0, 0.2924, 0.3231], ["Sn", "4h", 0, 0.1953, 0.5], ["Sn", "4i", 0, 0, 0.2129]], "relaxed_in": "r²SCAN", "starting_structure": "a guess, made by putting other elements into a known structure and scaling its cell"}, "ground_state": {"method": "r²SCAN", "program": "dft", "energy_above_hull_meV_per_atom": 223, "magnetic_order": "none"}, "notes_on_the_results": {"notes": ["The free electrons' plasma energy is 2.63 eV (3.3 along a, 1.9 along b and 2.4 along c). The plasmon is given for light polarised along a, where the crystal conducts best. That polarisation's ε₁ first rises through zero at 0.62 eV, but with an ε₂ of 24 that is too damped to count as a plasmon. The lowest zero that is sharp, or has little loss, is the plasmon at 14.58 eV.", "Up to 8 eV, the mean ε₂ of the transitions between bands has a local peak of 27 at 1.5 eV. For light polarised along a, the ε₂ of the transitions between bands is already over 1 at 0.3 eV, the lowest energy that is looked at, so no onset is given. A clear window, in which it stays under 1 just above the plasmon, is looked for only where the plasmon lies under 5 eV.", "At 633 nm, depending on the polarisation, it reflects 49% along a, 52% along b and 48% along c, a contrast of 4 points.", "The absorption of a small sphere of it in water has no strong, clear peak between 0.5 and 5 eV, but rises to 60 μm² per μm³ by 5 eV. The sphere's plasmon needs ε₁ near −3.5 and a small ε₂.", "From 3.39 eV to 3.87 eV, ε₁ is negative for one polarisation and positive for another, and that is the widest of several such stretches. But to count as hyperbolic it has to be larger in size than ε₂ in both, and no such range is 0.05 eV wide. Within that stretch it comes nearest at 3.68 eV, where ε is −0.21 + 13i along a, 4.0 + 15i along b and −1.8 + 14i along c."]}, "run_times": {"this_property": ["r²SCAN single point with independent-particle optics (11 atoms, 300 k-points, 150-point k-mesh for the optics, 181 bands, k·p interpolation between the k-points): 2.6 min on 4 vCPUs (AMD EPYC)."]}}